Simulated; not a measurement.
{"formula": "Ag2AlBSe4", "space_group": "I-4", "property": "point defect", "of": {"defect": "Ag vacancy", "site": ["Ag", "2c", 0, 0.5, 0.25]}, "method": {"name": "HSE06 supercell at one k-point, with the atoms held where r²SCAN left them after a search in PBEsol, and corrected for its size", "program": "VASP 6.6.1, with our DFT code for the band gap and the permittivities, and pydefect 0.10.1 for the correction"}, "notes": ["A shallow level's depth isn't the hybrid's own, since the model takes its mass and permittivity from the study in r²SCAN.", "The remaining notes are on the crystal's structure and ground state.", "r²SCAN puts Cu's and Ag's filled d levels too high, so such a compound's gap is typically 0.6 to 1.1 eV too narrow, and can close."], "caution": "Some of these results are doubtful; see the notes after them.", "structure": {"cell": {"a": 5.87, "c": 10.145}, "sites": [["Ag", "2a", 0, 0, 0], ["Ag", "2c", 0, 0.5, 0.25], ["Al", "2b", 0, 0, 0.5], ["B", "2d", 0, 0.5, 0.75], ["Se", "8g", 0.191, 0.2773, 0.635]], "relaxed_in": "r²SCAN", "starting_structure": "a calculated one from the Alexandria database"}, "values": {"host_band_gap_eV": 2.36, "stable_charges": [0, -1], "transition_levels": [{"charges": "0/-1", "above_valence_band_eV": 0.12, "below_conduction_band_eV": 2.24, "kind": "shallow acceptor"}]}, "ground_state": {"method": "r²SCAN", "program": "our DFT code", "energy_above_hull_meV_per_atom": 37, "magnetic_order": "none"}, "notes_on_the_results": {"notes": ["Charges from +1 to −1 were calculated, in a supercell of 48 atoms whose images lie 10.6 Å apart. There, at one mean-value k-point, away from Γ, VASP relaxed seven defect structures with PBEsol, and then, with r²SCAN, the best at each charge that the defect held. A relaxation stops, often at its first step in the second functional, once it is predicted to gain under 4 meV more in the first or 8 meV in the second, and that gain is counted. One that runs out of steps may have up to 50 meV left. The size correction (after Kumagai and Oba) uses a static permittivity of 8.7 to 9.8 by axis. Of two sites it is on the one that is lowest at a charge of −1, by 0.06 eV in PBEsol. Its other charges were started only there, and on another site its levels may differ.", "VASP then ran HSE06 on two of the defect's structures and on the perfect cell, with the atoms held. Those are the states that were stable in r²SCAN or might become so, and the hybrid hasn't tested any other charge. The valence-band top is the perfect cell's highest level, moved by r²SCAN's step from its k-point to the true top, and the gap of 2.4 eV is HSE06's by our DFT code.", "As the Fermi level rises through the gap, the defect's charge goes from 0 to −1. (0/−1) is shallow: no deeper state of its hole was found, and a hydrogen-like model with a calculated band mass of 0.82 free-electron masses binds it by roughly 0.12 eV. No positive state was found to be stable in the gap.", "Counting from the valence-band top, the study from r²SCAN's energies, in the same gap, has (0/−1) shallow, about 0.12 eV from the valence-band top by a hydrogen-like model.", "At a charge of −1, its 4 nearest Se (at first 2.70 Å away) move about 0.15 Å inwards.", "In HSE06 some of the charge is in a band at a charge of 0, so that state is left out.", "These further numbers aren't settled. A state at a charge of 0 isn't counted, since some of the charge is in a band. If it is counted, then by HSE06's own states, at 0 and −1, (0/−1) lies 0.22 eV above the valence-band top. The energy of so spread a hole depends on the cell. At its one k-point, the perfect crystal's highest filled level lies 0.05 eV below the valence-band top, and the hole gains up to 0.12 eV by exchange with itself."], "on_the_method": {"known_error": "This sort of defect wasn't checked systematically, but donors' levels deeper than 0.1 eV were 0.3 eV from measured ones on average, and anion vacancies' 0.5 eV."}}, "run_times": {"this_property": ["Our DFT code, r²SCAN single point (8 atoms, 4×4×4 k-mesh): 5 s on 4 vCPUs (AMD EPYC 9R45).", "Our DFT code, HSE06 single point with band energies (8 atoms, 4×4×4 k-mesh, bands at 1 k-point): 47 s on 16 vCPUs (AMD EPYC).", "Our DFT code, r²SCAN single point with band energies (8 atoms, 5×5×5 k-mesh, bands at 4 k-points): 10 s on 4 vCPUs (AMD EPYC).", "Our DFT code, r²SCAN DFPT Γ-point phonons, permittivity and Born charges with their ground state (8 atoms, 5×5×5 k-mesh, further k-points of its own for the field's response): 48 s on 16 vCPUs (AMD EPYC).", "pydefect, finite-size charge corrections, 7 runs: 2 to 3 s each on 4 vCPUs, summing to 19 s.", "Its runs, timed or not, include those on the perfect crystal, and the semilocal search for the defect's structures."]}}